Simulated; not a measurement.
{"formula": "TaCoRhCu", "space_group": "Pmmm", "property": "Bader charges", "method": {"name": "r²SCAN, with Bader's analysis of the density", "program": "our DFT code", "known_error": "In our tests on over 100 crystals, our DFT code's and VASP's mean charges of an element differed by 0.01 e in the median, and by about 0.3 e at most, in perchlorates, where our DFT code's match a calculation with all the electrons."}, "notes": ["A Bader charge is not an oxidation state: in a salt it's usually smaller, and in an alloy it also counts how the atoms share the space.", "Our own script averages the atoms' charges, and gives any maximum of the density on a bond between two like atoms of a non-metal or metalloid to those atoms.", "Electrons between the atoms, as in an electride, count as an atom's unless the density has a maximum there.", "The values leave out spin–orbit coupling.", "The remaining notes are on the crystal's structure and ground state.", "r²SCAN puts the magnetic metals Cr, Fe and Co too low in energy beside many of their compounds, so one that has been made can seem unstable, most of all where that element is among its competing phases."], "structure": {"cell": {"a": 3.469, "b": 3.824, "c": 3.938}, "sites": [["Ta", "1a", 0, 0, 0], ["Co", "1f", 0.5, 0.5, 0], ["Rh", "1d", 0.5, 0, 0.5], ["Cu", "1g", 0, 0.5, 0.5]], "relaxed_in": "r²SCAN", "starting_structure": "a calculated one from the Alexandria database"}, "values": {"mean_charges_e": {"Ta": 1.38, "Co": -0.37, "Rh": -0.86, "Cu": -0.15}, "mean_basin_volumes_Å3": {"Ta": 12.6, "Co": 12.2, "Rh": 16.1, "Cu": 11.4}}, "ground_state": {"method": "r²SCAN", "program": "our DFT code", "energy_above_hull_meV_per_atom": 69, "magnetic_order": "none"}, "run_times": {"this_property": ["Our DFT code, r²SCAN single point with Bader charges (4 atoms, 4,004 k-points): 43 s on 4 vCPUs (AMD EPYC)."]}}